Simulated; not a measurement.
{"step": "CH3CH(CH3)NH2* → CH3CH(CH3)NH* + H*", "face": "NiAl(100)", "about": "Part of a network of reactions for the thermal atomic layer deposition of NiAl on itself. The slab was cut from the crystal at rev-vdW-DF2's lattice (a = 2.881 Å), and is 8.6 Å thick, with its lowest 57% of atoms held and Al outermost. In rev-vdW-DF2 its surface energy is 26% above that of the lowest face that was tried, (110), at chemical potentials midway between those of the film's equilibria with its two neighbouring solids. In rev-vdW-DF2's tests of this slab with Cl, CO and an adatom, a finer k-mesh than the energies' moved an energy of adsorption by up to 0.02 eV (1.4%), a wider cell (where the site was the same) by 0.007 eV (0.4%), and more held layers by 0.03 eV (1.9%), where the percentages are of those energies' mean size.", "method": "Plane-wave PAW DFT in our DFT code. rev-vdW-DF2 made the structures and vibrations, from starts that learned potentials proposed, and r²SCAN+rVV10, optB88-vdW and RPBE are single points on those structures. optB88-vdW is close kin to rev-vdW-DF2, so their agreement shows little, and RPBE has no dispersion, so it binds large fragments too weakly. A star marks what is adsorbed. Each fragment is alone in its cell on a clean face, where a film that grows is crowded and rough. Energies are electronic, with no zero-point energy unless they say so. The slab is Al48Ni36, with its lowest 48 atoms held, in a cell of 1.00 nm² by 27.5 Å, with a dipole correction. Its k-mesh is 2×2 shifted for structures and 3×3 shifted for energies, which are extrapolated from a Gaussian smearing of 0.2 eV. Each energy had a search for lower electronic states. rev-vdW-DF2's also tested for a magnet, and the other methods have spin only where it found one. Wavenumbers are with the slab held still, so by the reduced mass the stretch of a bond to one of its atoms is too low, by up to about half where that atom is much the lighter. Reactants and products are each at their lowest found, and apart, from runs that aren't among those timed here. Free molecules and solids were relaxed in rev-vdW-DF2 too, in cells and meshes of their own, and each method has one cutoff for them and the slab. Atoms count as bonded within 1.22 times the sum of their covalent radii plus 0.1 Å, and hollows of different stacking aren't told apart.", "search": "The learned potential PET-MAD began 18 scans and 40 guesses with the bonds half made, and refined the lowest, which it also tried at 24 other places. Another learned potential climbed from 32 copies of the lowest tops. DFT tried 4 of the lowest paths, and a lower one may exist. Moves between sites and conformers are taken to be faster than the step. One calculator jumped between all these structures, which is the likely cause of any warning on its trajectory's energy.", "known_errors": ["Against 15 barriers of small molecules on Ru, Rh, Ir and NiAl, derived from measurements (three are those of functionals that match molecular beams, one of them RPBE), the mean absolute error was 0.41 eV (46% of the mean size) in rev-vdW-DF2, 0.50 (55%) in r²SCAN+rVV10, 0.35 (39%) in optB88-vdW and 0.16 (18%) in RPBE. On average rev-vdW-DF2 put the 7 from the gas 0.56 eV (77%) too low, the 5 splittings on the surface 0.29 eV (31%) too low and the 3 recombinations 0.28 eV (22%) too high. In rev-vdW-DF2, 29 differences between them of over 0.2 eV (0.87 on average) were 58% off, and 86% had the right sign. So rev-vdW-DF2 missed our pass mark (0.2 eV and 25%, with differences under 50% off and 85% right in sign). RPBE met it. Trends between faces are barely tested. No measured case had a halogen, a precursor or a large ligand, or was on Mo or a silicide.", "A random 162 steps were searched again on PET-MAD alone, about three times as hard and from another seed. In rev-vdW-DF2 its top was over 0.1 eV lower (about 14% of a typical barrier) in 24, and that much higher in 11. Only 10 of the lower ones were converged saddles that lead to the products, and those were at most 0.5 eV lower.", "As a test of the program alone, VASP made r²SCAN+rVV10 single points on the same structures for 1099 steps of smaller fragments without spin. Its barriers differed from our DFT code's by a mean 0.004 eV (0.6% of their mean size), and by at most 0.03."], "outcome": "The top is a saddle that was converged on DFT's forces, with a negative curvature along its mode. DFT relaxations from its two sides gave the structures before and after it. Those could stop at 0.05 eV/Å, so either may be a shelf and no true minimum.", "top_above_the_reactants_eV": {"rev-vdW-DF2": 0.8, "r²SCAN+rVV10": 0.92, "optB88-vdW": 0.77, "RPBE": 0.9, "range": "0.15 eV, 18% of their mean size (0.15 eV without RPBE)"}, "top_above_the_free_molecule_eV": {"rev-vdW-DF2": -0.71, "r²SCAN+rVV10": -0.7, "optB88-vdW": -0.79, "RPBE": 0.08, "range": "0.87 eV, 153% of their mean size (0.09 eV without RPBE)", "signs": "differ, but only by RPBE's"}, "reaction_energy_eV": {"rev-vdW-DF2": -0.97, "r²SCAN+rVV10": -1.02, "optB88-vdW": -1.07, "RPBE": -0.8, "range": "0.27 eV, 28% of their mean size (0.10 eV without RPBE)", "signs": "agree"}, "rates": {"about": "By transition-state theory, at kT/h over the highest in free energy of the top and the two sides, with no tunnelling, diffusion or count of equivalent paths. Where two fragments meet, a constant is per site, and is to be multiplied by both coverages. The adsorbate's atoms vibrate harmonically on a rigid slab, with imaginary modes and those under 50 cm⁻¹ raised to that, which understates the entropy of what is loosely bound.", "°C": [200, 300, 400], "forward": {"rev-vdW-DF2_zero_point_change_to_the_top_eV": -0.24, "rev-vdW-DF2_prefactor_over_the_top_at_300_°C_per_s": "5.7e+12", "log10_rate_constant_per_s": {"rev-vdW-DF2": [6.6, 7.8, 8.6], "r²SCAN+rVV10": [5.4, 6.7, 7.7], "optB88-vdW": [7.0, 8.1, 8.9], "RPBE": [5.6, 6.9, 7.9], "range": [1.6, 1.4, 1.2], "range_without_RPBE": [1.6, 1.4, 1.2]}}, "backward": {"rev-vdW-DF2_zero_point_change_to_the_top_eV": -0.07, "rev-vdW-DF2_prefactor_over_the_top_at_300_°C_per_s": "1.6e+13", "log10_rate_constant_per_s": {"rev-vdW-DF2": [-5.0, -1.8, 0.5], "r²SCAN+rVV10": [-6.8, -3.3, -0.8], "optB88-vdW": [-5.7, -2.4, 0.0], "RPBE": [-4.3, -1.2, 1.0], "range": [2.5, 2.1, 1.8], "range_without_RPBE": [1.8, 1.5, 1.3]}}, "from_the_gas": {"about": "Of an ideal gas that is trapped at every collision, and then either leaves or takes this step, on 15 sites a nm².", "collisions_per_site_and_s_at_10_Pa": [11000.0, 9500.0, 8800.0], "log10_chance_per_collision": {"rev-vdW-DF2": [0.0, 0.0, 0.0], "r²SCAN+rVV10": [0.0, 0.0, 0.0], "optB88-vdW": [0.0, 0.0, 0.0], "RPBE": [-3.5, -3.5, -3.4], "range": [3.5, 3.5, 3.4], "range_without_RPBE": [0.0, 0.0, 0.0]}}}, "in_rev-vdW-DF2": {"apart": {"CH3CH(CH3)NH2*": "N to 1 Al", "CH3CH(CH3)NH*": "N to 2 Al", "H*": "H to 1 Al"}, "along_the_path": {"before": {"eV_against_the_top_on_the_structures_mesh": -0.84, "parting_N11–H13_Å": 1.03, "bonded": "N to 1 Al"}, "top": {"eV_against_the_top_on_the_structures_mesh": 0.0, "parting_N11–H13_Å": 1.54, "bonded": "N to 1 Al; H to 1 Al"}, "after": {"eV_against_the_top_on_the_structures_mesh": -1.73, "parting_N11–H13_Å": 4.35, "bonded": "N to 2 Al; H to 1 Al"}}, "at_the_top": {"bonds_to_the_slab_Å": {"N11–Al(s)": [1.91], "H13–Al(s)": [1.82]}, "own_bonds_Å": {"C1–C5": 1.53, "C5–C7": 1.53, "C5–N11": 1.47}, "bader_charge_e": -0.92, "bader_charges_e": {"C1": 0.02, "C5": 0.35, "C7": 0.02, "N11": -1.26}, "work_function_eV": {"clean": 4.22, "with_it": 3.77}, "largest_move_of_a_slab_atom_Å": 0.16, "wavenumbers_cm-1": "1244i 37 48 66 159 170 225 235 301 397 408 545 583 819 856 898 920 948 1066 1090 1121 1142 1248 1277 1340 1343 1363 1422 1426 1442 1448 2797 2921 2931 2988 2996 3002 3020 3336", "structure_Å": "C1 0.00 0.00 4.05; H2 0.78 -0.54 4.61; H3 0.45 0.89 3.60; H4 -0.78 0.32 4.76; C5 -0.59 -0.91 2.97; H6 -1.35 -0.32 2.41; C7 -1.28 -2.13 3.58; H8 -1.74 -2.75 2.80; H9 -2.06 -1.83 4.29; H10 -0.54 -2.75 4.12; N11 0.43 -1.29 1.99; H12 1.17 -1.85 2.43; H13 1.25 -0.04 1.63; Al(s) 0.19 -1.62 0.12; Al(s) 1.84 0.85 0.15"}}, "notes": ["No barrier was sought between the gas and its adsorbed state."], "run_times": ["a search for a fragment's poses with the learned potential PET-MAD (97 atoms): 669 s on 16 vCPUs (AMD EPYC).", "a search for a step's saddles with the learned potential PET-MAD (97 atoms): 1,218 s on 16 vCPUs (Intel Xeon).", "rev-vdW-DF2 search for a saddle and its ends in our DFT code, with the learned potential PET-MAD choosing the steps, 2 runs (97 atoms): 1,190 to 1,192 s each on 16 vCPUs (AMD EPYC, Intel Xeon).", "rev-vdW-DF2 relaxation of a slab in our DFT code (84 atoms): 53 s on 16 vCPUs (Intel Xeon).", "rev-vdW-DF2 single point on a slab in our DFT code, with a search for lower electronic states, 3 runs (84 to 97 atoms): 37 to 465 s each on 16 vCPUs (AMD EPYC, Intel Xeon).", "r²SCAN+rVV10 single point on a slab in our DFT code, with a search for lower electronic states, 2 runs (84 to 97 atoms): 130 to 190 s each on 16 vCPUs (AMD EPYC, Intel Xeon).", "optB88-vdW single point on a slab in our DFT code, with a search for lower electronic states, 2 runs (84 to 97 atoms): 56 to 73 s each on 16 vCPUs (Intel Xeon).", "RPBE single point on a slab in our DFT code, with a search for lower electronic states, 2 runs (84 to 97 atoms): 37 to 44 s each on 16 vCPUs (AMD EPYC, Intel Xeon).", "searches for saddles and their ends with a learned potential, and not DFT (97 atoms): 21 s on one shared H100.", "rev-vdW-DF2 force constants of an adsorbate by finite differences in our DFT code, 3 runs (97 atoms): 378 to 701 s each on 16 vCPUs (AMD EPYC, Intel Xeon)."]}